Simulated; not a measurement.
{"formula": "ZrMnFe", "space_group": "Amm2", "property": "magnetic ground state among collinear orders", "method": {"name": "r²SCAN", "program": "dft", "known_error": "On metals of V to Ni other than oxides and halides in our tests, it told rightly whether a magnet has a net moment or is an antiferromagnet in 82 of 96, made strong magnets' net moments 14% too large on average, and gave moments to 13 of 22 that have no magnetic order. Its competing phases and elements may have used any of our builds. Put on one zero, their energies agreed within 0.13 meV per atom in nine of ten, but about one magnetic run in fifty ended in another state."}, "notes": ["The moments are spins alone, and a site's is that within a sphere whose radius is about 0.4 of its atom's shortest bond.", "A label such as Zr1 counts that element's sites, in the structure's order.", "The polarisation is averaged over about 0.1 eV.", "Moments that are too large can reverse the polarisation's sign, as they do in iron.", "r²SCAN puts the magnetic metals Cr, Fe and Co too low in energy beside many of their compounds, so one that has been made can seem unstable, most of all where that element is among its competing phases.", "In our tests r²SCAN made most magnetic metals' net moments too large, a few by over half. A weak moment can be several times too large, and even a large one may not be real.", "r²SCAN's large moments on Mn made several metals' volumes over 5% too large in our tests."], "caution": "Some of these results are doubtful; see the notes after them.", "structure": {"cell": {"a": 8.276, "b": 5.062, "c": 8.956}, "sites": [["Zr", "4c", 0.1929, 0, 0], ["Zr", "4c", 0.3164, 0, 0.3341], ["Mn", "2a", 0, 0, 0.4936], ["Mn", "2b", 0.5, 0, 0.8351], ["Mn", "4d", 0, 0.2485, 0.2452], ["Fe", "4c", 0.254, 0, 0.665], ["Fe", "4e", 0.5, 0.249, 0.5851]], "relaxed_in": "r²SCAN", "starting_structure": "a calculated one from the Materials Project"}, "values": {"magnetic_order": "ferrimagnetic", "kind_of_order_is_decided_in_this_method": true, "net_moment_μB_per_formula_unit": 2.9, "magnetisation_T": 0.72, "site_moments_μB": {"Zr1": -0.57, "Zr2": -0.69, "Mn1": 3.12, "Mn2": 2.95, "Mn3": [3.09, -3.01], "Fe1": 2.57, "Fe2": 2.54}, "spin_polarisation_at_fermi_level_percent": 10, "list_of_orders": [{"order": "the ground state's order (spins opposed in none of the Fe1–Fe2 pairs at 2.49 Å, all of the Mn3–Mn3 pairs at 2.54 Å, half of the Mn1–Mn3 pairs at 2.56 Å, none of the Fe1–Mn1 pairs at 2.58 Å and none of the Fe2–Mn2 pairs at 2.58 Å)", "energy_meV_per_magnetic_atom": -24}, {"order": "spins opposed in none of the Fe1–Fe2 pairs at 2.49 Å, none of the Mn3–Mn3 pairs at 2.54 Å, all of the Mn1–Mn3 pairs at 2.56 Å, all of the Fe1–Mn1 pairs at 2.58 Å and none of the Fe2–Mn2 pairs at 2.58 Å", "energy_meV_per_magnetic_atom": -16.8}, {"order": "parallel spins on Mn1, Mn2, Mn3, Fe1 and Fe2 with Zr1 and Zr2 opposed", "energy_meV_per_magnetic_atom": 0}, {"order": "spins opposed in all of the Fe1–Fe2 pairs at 2.49 Å, none of the Mn3–Mn3 pairs at 2.54 Å, none of the Mn1–Mn3 pairs at 2.56 Å, none of the Fe1–Mn1 pairs at 2.58 Å and half of the Fe2–Mn2 pairs at 2.58 Å", "energy_meV_per_magnetic_atom": 109}, {"order": "Fe opposed to Mn (spins opposed in none of the Fe1–Fe2 pairs at 2.49 Å, none of the Mn3–Mn3 pairs at 2.54 Å, none of the Mn1–Mn3 pairs at 2.56 Å, all of the Fe1–Mn1 pairs at 2.58 Å and all of the Fe2–Mn2 pairs at 2.58 Å)", "energy_meV_per_magnetic_atom": 146}]}, "ground_state": {"method": "r²SCAN", "program": "dft", "energy_above_hull_meV_per_atom": 43}, "notes_on_the_results": {"notes": ["By their coarse meshes of k-points, the list's energies can be several meV off.", "Spins are parallel out to 2.50 Å, and opposed in all of the Mn3–Mn3 pairs at 2.52 Å and in none of the Fe2–Fe2 pairs at 2.52 Å.", "This is the lowest state found from 68 collinear starts. The list's distances and energies, per Mn or Fe atom, are from rougher runs with fewer k-points, on the structure relaxed from parallel spins. With the two compared states relaxed and with the full k-points, this state lies 34 meV per Mn or Fe atom below the state whose large Mn and Fe spins are parallel. The list leaves out further states, from +22 up.", "In its magnetic order, a distortion strains the crystal by up to 1.0% and shifts atoms by up to 0.05 Å, which is averaged out in the structure that is given."]}}